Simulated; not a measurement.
{"what": "The passage of one Cd atom through graphene with a six-atom hole (one ring) whose 6 rim atoms each carry one F.", "series": ["Metals through graphene with a six-atom hole (one ring) whose 6 rim atoms each carry one F (the metal changes)", "Cd through openings in graphene (the opening changes)"], "method": "Plane-wave PAW DFT in our DFT code, with a smooth cutoff about 570 eV, Gaussian smearing of 0.05 eV, a dipole correction and a search for lower electronic states at each minimum and top. Structures, and every value that names no other method, are from r²SCAN+rVV10 on a shifted 2×2 k-mesh, at its own lattice constant. The values of HSE06+rVV10, rev-vdW-DF2, RPBE are single points at those structures, and not their own minima or saddles. HSE06's rVV10 has our DFT code's own fitted damping. RPBE has no dispersion. Each value under energies includes the change that r²SCAN+rVV10 gave on a shifted 4×4 k-mesh. The periodic cell is neutral, with one guest, and the sheet free-standing, with no substrate, metal film or field. Energies are static, with no zero-point or thermal terms, and with collinear spin and no spin–orbit coupling.", "search": "The learned potential PET-MAD-S 1.6 proposed the structures: it dropped the atom on up to ten spots of each face (or of one, where they're alike) and put it at 16 random places in the sheet, all within 2.3 Å of the defect's middle, and relaxed 5 ways through, of which 2 had their minima relaxed in DFT. The minima and tops given here were then relaxed in r²SCAN+rVV10, with every atom free and the cell fixed, the tops by a climbing elastic band. The atom was also dropped into the widest channel in r²SCAN+rVV10 itself. The path is the lowest over all those hops, which may be joined through copies by symmetry. Hops that looked far lower than the highest weren't climbed. No path was tried on which the atom stays behind in place of one of the sheet's, so a lower route may exist. The landings and the path were chosen on the coarser k-mesh. In choosing the deepest minimum, one more within 0.15 eV of the lowest was also compared on the finer one.", "lab_check": "The barriers are unchecked, as we found no measured one for a metal's passage through a known opening. Against related measurements, mostly on supported sheets or bulk crystals, r²SCAN+rVV10 missed two of our marks. Taking a top under the free atom's energy plus 0.3 eV as passable, it gave 4 of 5 reported outcomes (3 of them inferred with DFT's help), but not the only one that was blocked, Au at bilayer silica. For K on graphene it gave a binding 46% (0.46 eV) stronger, and a height just over 7% lower, than those on graphite, against marks of 25% and 7%. It met our marks on 6 bond lengths in graphene's holes (1.2% off on average; 4 are EXAFS fits of N-doped carbon powders) and on adatoms' sites and magnetism (5 of 6 right, but not Co's site).", "known_errors": "The search can miss a lower path or minimum. A second one, with other random starts and twice the effort, moved 5 of 58 random cases' barriers by over 0.1 eV: one down by 0.4 eV (53%), and four up by 8 to 14%. Another learned potential led DFT to a barrier over 0.1 eV lower in 2 of 27 (by 4 to 5%), and to such a deeper minimum in 1 of 28 (by 7% of its binding). Cells about twice as large moved 10 barriers by 0.05 eV on average (1.5% of their mean, but 45% of the smallest), and their binding energies by up to 7%, though the cases that depend most on the k-mesh weren't among them. In 4 cases VASP, on the same structures, differed by up to 0.02 eV in the barrier (at most 8%) and up to 0.13 eV in the binding energy (29% of that one).", "definitions": "A minimum counts if the guest has pulled none of the sheet's atoms from its place and lies within 3.1 Å of the defect's axis, or else only where no other was found. A landing is the lowest such one that an atom dropped from that side relaxed into, which can lie within the sheet, or at which the proposed paths stopped at over 0.5 Å from the middle on that side, if the way from there has the same top. A barrier is the path's top over that landing, so it leaves out the energy to get away again afterwards. The binding energy is the free atom's and the empty sheet's, less that of the deepest minimum that counts, which needn't lie on the path. A height is over the sheet's middle plane, as that lies about the atom. The solid metal is hcp Cd.", "empty_sheet": {"cell": "C66F6", "unstrained_lattice_constant_A": 2.455, "faces_are_alike": true, "widest_straight_channel_radius_to_the_nuclei_A": 1.74, "buckling_A": 0.48, "cell_moment_muB": {"r²SCAN+rVV10": 0.0, "HSE06+rVV10": 0.0, "rev-vdW-DF2": 0.0, "RPBE": 0.0}, "work_function_of_the_upper_face_eV": 4.32, "about": "This is the lowest form that was found from starts near the plain cut. One whose atoms have hopped to other sites could be lower.", "largest_move_as_the_opening_relaxed_A": 0.26}, "free_atom_moment_muB": {"r²SCAN+rVV10": 0.0, "HSE06+rVV10": 0.0, "rev-vdW-DF2": 0.0, "RPBE": 0.0}, "energies": {"barrier_from_above_eV": {"r²SCAN+rVV10": 2.59, "HSE06+rVV10": 3.08, "rev-vdW-DF2": 3.07, "RPBE": 3.6}, "binding_energy_eV": {"r²SCAN+rVV10": 0.11, "HSE06+rVV10": 0.11, "rev-vdW-DF2": 0.09, "RPBE": -0.07}, "top_over_the_free_atom_eV": {"r²SCAN+rVV10": 2.49, "HSE06+rVV10": 2.96, "rev-vdW-DF2": 2.98, "RPBE": 3.67}, "deepest_minimum_over_the_solid_metal_eV": {"r²SCAN+rVV10": 1.22}, "top_over_the_solid_metal_eV": {"r²SCAN+rVV10": 3.82}, "deepest_minimum_over_an_adatom_on_the_perfect_sheet_eV": {"r²SCAN+rVV10": 0.07, "HSE06+rVV10": 0.06, "rev-vdW-DF2": 0.05, "RPBE": -0.05}, "top_over_an_adatom_on_the_perfect_sheet_eV": {"r²SCAN+rVV10": 2.66, "HSE06+rVV10": 3.14, "rev-vdW-DF2": 3.12, "RPBE": 3.55}}, "agreement": {"barrier_from_above": "The 4 functionals span 1.01 eV (39% of r²SCAN+rVV10's value), and agree on the sign.", "binding_energy": "The 4 functionals span 0.18 eV (164% of r²SCAN+rVV10's value), and differ in sign.", "top_over_the_free_atom": "The 4 functionals span 1.18 eV (47% of r²SCAN+rVV10's value), and agree on the sign."}, "rates": {"about": "log₁₀ of the passages a second of an atom at the upper landing, by Arrhenius's law with an assumed, and not calculated, attempt frequency of 10¹³ per second. It leaves out getting away on the far side, and the atom's leaving by easier ways.", "at_100_C": {"r²SCAN+rVV10": -22.0, "HSE06+rVV10": -28.6, "rev-vdW-DF2": -28.5, "RPBE": -35.6, "spread_in_decades": 13.6}, "at_400_C": {"r²SCAN+rVV10": -6.4, "HSE06+rVV10": -10.1, "rev-vdW-DF2": -10.0, "RPBE": -14.0, "spread_in_decades": 7.6}}, "landing_from_above": {"height_A": 3.75, "nearest_neighbours_A": {"F": [3.31, 3.41, 3.54]}, "guest_hirshfeld_moment_muB": 0.0, "guest_bader_charge_e": 0.04, "largest_move_of_a_sheet_atom_A": 0.03, "cell_moment_muB": {"r²SCAN+rVV10": 0.0, "HSE06+rVV10": 0.0, "rev-vdW-DF2": 0.0, "RPBE": 0.0}, "work_function_of_the_upper_face_eV": 4.44}, "top_of_the_path": {"height_A": 0.36, "nearest_neighbours_A": {"C": [2.1]}, "guest_hirshfeld_moment_muB": 0.0, "guest_bader_charge_e": 1.18, "sheet_bonds_opened": ["C–F from 1.33 to 2.02 Å"], "largest_move_of_a_sheet_atom_A": 3.05, "cell_moment_muB": {"r²SCAN+rVV10": 0.0, "HSE06+rVV10": 0.0, "rev-vdW-DF2": 0.0, "RPBE": 0.0}, "work_function_of_the_upper_face_eV": 4.13, "energy_of_bending_the_sheet_alone_eV": 4.46}, "lower_minimum_with_an_atom_of_the_sheet_out_of_its_place": {"under_the_deepest_that_counts_eV": 0.44, "height_A": 1.25, "from_the_axis_A": 1.27, "nearest_neighbours_A": {"F": [1.95], "C": [2.1]}, "sheet_bonds_opened": ["C–F from 1.33 to 4.02 Å"]}, "lower_minimum_away_from_the_opening": {"under_the_deepest_that_counts_eV": 0.07, "height_A": 3.37, "from_the_axis_A": 3.75, "nearest_neighbours_A": {"C": [3.59, 3.62, 3.68, 3.7, 3.71, 3.75]}}, "path": {"about": "From above to below, in r²SCAN+rVV10, without the finer mesh. Energies count from the landing from above, and the images' include the smearing's entropy.", "steps": [{"minimum_eV": 0.0, "height_A": 3.75, "nearest_neighbours_A": {"F": [3.31, 3.41, 3.54]}}, {"hop": "not climbed, as it looked far lower than the highest"}, {"minimum_eV": 0.24, "height_A": 3.63, "nearest_neighbours_A": {"F": [3.58, 3.59], "C": [3.67, 3.67, 3.7, 3.87]}}, {"hop": "climbed", "top_eV": 2.6, "images_height_A": [3.63, 2.53, 0.36, -1.34, -1.2, -2.69, -3.84, -3.94, -3.75], "images_eV": [0.24, 0.71, 2.6, 0.59, 0.07, 1.77, 0.33, 0.22, 0.0], "images_cell_moment_muB": [0.0, 0.0, 0.0, 0.0, 0.0, 0.0, 0.0, 0.0, 0.0], "its_dips_relaxed": [{"minimum_eV": -0.14, "height_A": -1.72, "nearest_neighbours_A": {"F": [1.94], "C": [2.1]}}]}, {"minimum_eV": 0.0, "height_A": -3.75, "nearest_neighbours_A": {"F": [3.31, 3.41, 3.54]}}], "crosses_this_far_from_the_axis_A": 0.8, "higher_paths_tops_eV": [3.14]}, "structures": {"about": "Cartesian positions in Å, from r²SCAN+rVV10, of the guest and of 24 of the sheet's atoms about its way.", "cell": [[14.728, 0.0, 0.0], [-7.364, 12.755, 0.0], [0.0, 0.0, 14.0]], "empty": ["C -1.23 3.56 0.01", "C 0.00 2.94 0.24", "C 2.47 -2.84 0.01", "C 2.54 -1.47 0.24", "C 2.54 1.47 -0.24", "C 3.69 0.72 -0.01", "C 1.23 3.56 0.01", "C 2.47 2.84 -0.01", "C 3.69 -0.72 0.01", "C -3.69 0.72 -0.01", "C -2.47 -2.84 0.01", "C -1.23 -3.56 -0.01", "C -3.69 -0.72 0.01", "C -2.54 -1.47 0.24", "C -2.54 1.47 -0.24", "C -2.47 2.84 -0.01", "C 0.00 -2.94 -0.24", "C 1.23 -3.56 -0.01", "F -1.50 -0.87 0.82", "F -1.50 0.87 -0.82", "F 0.00 1.74 0.82", "F 1.50 0.87 -0.82", "F 1.50 -0.87 0.82", "F 0.00 -1.74 -0.82"], "landing_from_above": ["Cd -0.12 -0.24 3.73", "C -1.23 3.56 0.00", "C 0.00 2.94 0.22", "C 2.47 -2.84 0.01", "C 2.54 -1.47 0.23", "C 2.55 1.47 -0.25", "C 3.69 0.72 -0.02", "C 1.23 3.56 0.00", "C 2.47 2.84 -0.02", "C 3.69 -0.72 0.01", "C -3.69 0.72 -0.02", "C -2.47 -2.84 0.00", "C -1.23 -3.56 -0.01", "C -3.69 -0.72 0.00", "C -2.54 -1.47 0.22", "C -2.55 1.47 -0.26", "C -2.47 2.84 -0.02", "C 0.00 -2.94 -0.24", "C 1.23 -3.56 0.00", "F -1.50 -0.86 0.78", "F -1.51 0.87 -0.85", "F 0.00 1.73 0.79", "F 1.51 0.87 -0.84", "F 1.50 -0.86 0.80", "F 0.00 -1.75 -0.84"], "top_of_the_path": ["Cd -0.65 -0.38 -0.25", "C -1.25 3.58 0.10", "C -0.02 2.96 0.22", "C 2.48 -2.87 0.09", "C 2.55 -1.50 0.22", "C 2.56 1.48 -0.24", "C 3.69 0.71 0.02", "C 1.22 3.56 0.05", "C 2.46 2.84 0.02", "C 3.69 -0.72 0.05", "C -3.71 0.74 -0.26", "C -2.45 -2.84 -0.33", "C -1.21 -3.58 -0.26", "C -3.68 -0.70 -0.33", "C -2.47 -1.43 -0.36", "C -2.61 1.60 -0.45", "C -2.51 2.89 0.04", "C 0.08 -3.07 -0.46", "C 1.25 -3.62 0.04", "F -1.77 -1.02 -2.22", "F -1.61 1.32 -1.35", "F -0.03 1.67 0.71", "F 1.53 0.88 -0.91", "F 1.43 -0.87 0.71", "F 0.34 -2.06 -1.35"]}, "run_times": ["relaxation with r²SCAN+rVV10 in our DFT code (2 atoms): 4 s on 8 vCPUs (AMD EPYC).", "starting structures, relaxed by the learned potential PET-MAD-S 1.6 (72 atoms): 56 s on 4 vCPUs (AMD EPYC).", "r²SCAN+rVV10 relaxations in our DFT code, with searches for lower electronic states, 20 runs (72 to 73 atoms): 156 to 851 s each on 16 vCPUs (AMD EPYC, AMD EPYC 9755, Intel Xeon).", "a search for resting places and paths, by the learned potential PET-MAD-S 1.6 (73 atoms): 1,311 s on 8 vCPUs (Intel Xeon).", "r²SCAN+rVV10 climbing elastic band in our DFT code, with a search for lower electronic states at its top, 5 runs (73 atoms): 667 to 5,868 s each on 16 vCPUs (AMD EPYC, Intel Xeon).", "single points in our DFT code, with searches for lower electronic states, by r²SCAN+rVV10, rev-vdW-DF2, RPBE, 5 runs (1 to 73 atoms): 96 to 1,301 s each on 16 vCPUs (AMD EPYC, AMD EPYC 9755, Intel Xeon).", "HSE06+rVV10 single point in our DFT code, started from r²SCAN+rVV10's, with searches for lower electronic states, 4 runs (1 to 73 atoms): 15 to 44 s each on one H100.", "single points in our DFT code, with searches for lower electronic states, by r²SCAN+rVV10 (72 atoms): 228 s on 16 vCPUs (AMD EPYC 9755).", "r²SCAN+rVV10 relaxation of the solid metal in our DFT code (2 atoms): 46 s on 8 vCPUs (Intel Xeon)."]}